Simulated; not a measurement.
{"formula": "KCd4As3", "space_group": "R-3m", "property": "band gap", "method": {"name": "HSE06, without phonons or spin–orbit coupling, but for the values that name the coupling", "program": "dft"}, "notes": ["The change that spin–orbit coupling makes to the gap is from HSE06 made self-consistent with it.", "In our tests on 16 gaps under 4 eV, HSE06 with the coupling was 0.2 eV narrower than measured on average, and it can be 1 eV narrower in an ionic crystal."], "caution": "Some of these results are doubtful; see the notes after them.", "values": {"band_gap_eV": 0.08, "gap_type": "direct", "valence_top_at": "Γ", "conduction_bottom_at": "Γ", "least_direct_gap_eV": 0.08, "band_gap_with_spin_orbit_eV": 0.0}, "structure": {"cell": {"a": 4.474, "c": 35.752}, "sites": [["K", "3a", 0, 0, 0], ["Cd", "6c", 0, 0, 0.1987], ["Cd", "6c", 0, 0, 0.4107], ["As", "3b", 0, 0, 0.5], ["As", "6c", 0, 0, 0.2728]], "relaxed_in": "r²SCAN+rVV10", "starting_structure": "a measured one from the Crystallography Open Database"}, "ground_state": {"method": "r²SCAN+rVV10", "program": "dft", "energy_above_hull_meV_per_atom": 0, "band_gap_eV": 0.0, "magnetic_order": "none"}, "notes_on_the_results": {"notes": ["With the coupling, the bands touch or nearly do, so any gap is under 0.05 eV.", "The real crystal may still have a narrow gap.", "The remaining notes are on the crystal's structure and ground state.", "Learned potentials relaxed some other structures of this formula and put them higher, and DFT didn't calculate them, so one may still be lower.", "The ground state's bands, in r²SCAN+rVV10, touch or overlap only slightly, and that functional can close a real gap."], "on_the_method": {"known_error": "In our tests on 27 semiconductors to which it gave under 1 eV, HSE06 missed the measured gap by 0.2 eV on average."}}, "run_times": {"this_property": ["HSE06 single point with band energies, 3 runs (8 atoms, 100 k-points): from 67 s (bands at 2 k-points) to 85 s (bands at 3 k-points) on 16 vCPUs (AMD EPYC), summing to 3.9 min.", "r²SCAN+SOC single point with band energies (8 atoms, 169 k-points, with a search for the band edges over many further k-points): 15 s on 16 vCPUs (AMD EPYC).", "HSE06+SOC single point with band energies (8 atoms, 100 k-points, bands at 1 k-point): 5.2 min on 32 vCPUs (Intel Xeon).", "r²SCAN single point, 2 runs (8 atoms): 6 s (50 k-points) and 15 s (578 k-points) on 4 vCPUs (AMD EPYC).", "r²SCAN single point with band energies, 2 runs (8 atoms, 338 k-points): 11 s (bands at 126 k-points) and 21 s (bands at 507 k-points) on 16 vCPUs (AMD EPYC).", "r²SCAN single point with band energies, 2 runs (8 atoms, 338 k-points): 14 s (bands at 9 k-points) and 15 s (bands at 13 k-points) on 4 vCPUs (AMD EPYC).", "Together these used 4.1 vCPU-hours."]}}